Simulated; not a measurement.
{"formula": "NaBaLaH6", "space_group": "P3", "property": "effective masses", "method": {"name": "r²SCAN without spin–orbit coupling or phonons, as the bare bands' conductivity masses, averaged over each edge's carriers at 300 K", "program": "The DFT code and BoltzTraP2 26.3.1", "known_error": "In our tests against HSE06 with spin–orbit coupling, r²SCAN's mean masses were 8% off for the electrons of 12 semiconductors and 13% off for the holes of nine, which were mostly too light."}, "notes": ["A carrier's mass is the harmonic mean over directions.", "The distance to the next band is the least at one k-point, among the states within 0.1 eV of the edge.", "Spin–orbit coupling splits a degenerate valence top, and can make the holes' density-of-states mass lighter.", "Coordinates of k are in the reciprocal axes of the conventional cell.", "The remaining notes are on the crystal's structure and ground state.", "The gap in r²SCAN is typically 20 to 30% too narrow, by our tests."], "caution": "Some of these results are doubtful; see the notes after them.", "structure": {"cell": {"a": 6.298, "c": 3.982}, "sites": [["Na", "1a", 0, 0, 0], ["Ba", "1b", "1/3", "2/3", 0.2386], ["La", "1c", "2/3", "1/3", 0.719], ["H", "3d", 0.0588, 0.6898, 0.7375], ["H", "3d", 0.4088, 0.1242, 0.2125]], "relaxed_in": "r²SCAN", "starting_structure": "a calculated one, made by putting other elements into a structure from the Materials Project or the Crystallography Open Database and relaxing it with the learned potential PET-OMat"}, "values": {"electron_mass_mₑ": 0.96, "electron_masses_by_direction_mₑ": {"in the ab plane": 1.1, "along c": 0.72}, "electron_density_of_states_mass_mₑ": 1.6, "effective_density_of_conduction_states_at_300_K_per_cm3": 5.1e+19, "conduction_bottom_at": "near k = (0.33, 0.33, 0.3)", "distance_to_the_next_conduction_band_eV": 0.69, "hole_mass_mₑ": 2.2, "hole_masses_by_direction_mₑ": {"in the ab plane": 27, "along c": 0.78}, "hole_density_of_states_mass_mₑ": 11, "effective_density_of_valence_states_at_300_K_per_cm3": 8.9e+20, "valence_top_at": "Γ", "distance_to_the_next_valence_band_eV": 0.0}, "ground_state": {"method": "r²SCAN", "program": "dft", "energy_above_hull_meV_per_atom": 25, "magnetic_order": "none"}, "notes_on_the_results": {"notes": ["Two bands meet at the valence top, to within 5 meV.", "HSE06 puts the valence top at K, so the holes' masses may differ from these."]}, "run_times": {"this_property": ["r²SCAN single point with band energies, 2 runs (9 atoms, 72 k-points): 6 s (bands at 1 k-point) and 12 s (bands at 74 k-points) on 4 vCPUs (Intel Xeon).", "r²SCAN single point with band energies, 4 runs (9 atoms, 72 k-points): from 6 s (bands at 320 k-points) to 8 s (bands at 269 k-points) on 16 vCPUs (Intel Xeon), summing to 28 s.", "BoltzTraP2, band interpolation and Boltzmann transport (9 atoms, 3 bands, 602 irreducible k-points): 9 s on 4 vCPUs (AMD EPYC).", "Together these used 9.3 vCPU-minutes."]}}